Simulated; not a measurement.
{"formula": "MgV3O7", "space_group": "Pnma", "property": "infrared spectrum", "method": {"name": "r²SCAN+U (U = 1 eV on V), from the harmonic vibrations at Γ and the Born charges, with those charges from Berry phases, and with the electronic permittivity in HSE06", "program": "dft", "known_error": "In our tests of r²SCAN on 200 measured infrared and Raman lines of 41 crystals, half of the frequencies were within 1.6% and nine in ten within 7%, soft ones worst, but no intensity was compared with a measurement; none of those tests was on a magnet."}, "notes": ["In our tests HSE06's electronic permittivity was 5% below the measured one in MnO, and 7 to 25% below PBEsol+U's in four oxides.", "By symmetry, the optical modes are 18Ag + 15B1g + 18B2g + 15B3g, seen in Raman spectra alone; 17B1u + 14B2u + 17B3u, seen in infrared spectra alone; and 15Au, seen in neither.", "Only a few kinds of bond are examined in naming a mode's motion, so it may also stretch others.", "The magnetic order has less symmetry than the atoms, and the modes are averaged over its domains, so any splitting that it causes is left out.", "The lines are at their harmonic, transverse frequencies. Stability away from Γ wasn't calculated. Intensities are areas, averaged over directions and for a mole of the formula as it's written. A relative one has the largest as 100, and is null where symmetry forbids the line. Brackets give the direction of the field that is absorbed. Only the main shares of the kinetic energy are given.", "The remaining notes are on the crystal's structure and ground state.", "r²SCAN+U can choose the wrong magnetic order, or give one to a crystal that really has none.", "A U can give moments to a compound with one d electron that really has none, as it does the metal SrVO₃, and VO₂, whose ions really pair."], "caution": "The crystal's structure or ground state is in some doubt; see the notes after the results.", "structure": {"cell": {"a": 9.985, "b": 10.062, "c": 5.241}, "sites": [["Mg", "4c", 0.0822, 0.25, 0.1583], ["V", "4c", 0.2869, 0.25, 0.7026], ["V", "8d", 0.1813, 0.5265, 0.7124], ["O", "4c", 0.4492, 0.25, 0.68], ["O", "8d", 0.0329, 0.5923, 0.7267], ["O", "8d", 0.2144, 0.121, 0.9522], ["O", "8d", 0.2158, 0.1188, 0.4698]], "relaxed_in": "r²SCAN+U (U = 1 eV on V)", "starting_structure": "a calculated one from the Alexandria database"}, "values": {"infrared_active_lines": 48, "strongest_line_cm-1": 557, "its_intensity_km_per_mol": 2031, "total_intensity_km_per_mol": 7833, "highest_polar_longitudinal_frequency_cm-1": 1081, "lines": [{"frequency_cm-1": 58, "symmetry": "B3g", "relative_intensity": null, "raman_active": true, "kinetic_energy": "V 59%, O 41%"}, {"frequency_cm-1": 69, "symmetry": "Ag", "relative_intensity": null, "raman_active": true, "kinetic_energy": "V 62%, O 37%"}, {"frequency_cm-1": 80, "symmetry": "Au", "relative_intensity": null, "raman_active": false, "kinetic_energy": "O 58%, V 38%"}, {"frequency_cm-1": 90, "symmetry": "B2u (∥ b)", "relative_intensity": 0, "raman_active": false, "kinetic_energy": "V 51%, O 47%"}, {"frequency_cm-1": 92, "symmetry": "B1g", "relative_intensity": null, "raman_active": true, "kinetic_energy": "O 63%, V 37%"}, {"frequency_cm-1": 94, "symmetry": "Ag", "relative_intensity": null, "raman_active": true, "kinetic_energy": "Mg 60%, V 22%, O 19%"}, {"frequency_cm-1": 109, "symmetry": "B2g", "relative_intensity": null, "raman_active": true, "kinetic_energy": "Mg 80%"}, {"frequency_cm-1": 116, "symmetry": "B3u (∥ a)", "relative_intensity": 6, "raman_active": false, "kinetic_energy": "Mg 88%"}, {"frequency_cm-1": 118, "symmetry": "B3g", "relative_intensity": null, "raman_active": true, "kinetic_energy": "V 45%, O 42%"}, {"frequency_cm-1": 122, "symmetry": "B1g", "relative_intensity": null, "raman_active": true, "kinetic_energy": "O 59%, V 30%"}, {"frequency_cm-1": 123, "symmetry": "B1u (∥ c)", "relative_intensity": 5, "raman_active": false, "kinetic_energy": "Mg 58%, V 25%, O 17%"}, {"frequency_cm-1": 123, "symmetry": "Ag", "relative_intensity": null, "raman_active": true, "kinetic_energy": "Mg 39%, O 35%, V 26%"}, {"frequency_cm-1": 132, "symmetry": "B2g", "relative_intensity": null, "raman_active": true, "kinetic_energy": "O 56%, V 40%"}, {"frequency_cm-1": 136, "symmetry": "Au", "relative_intensity": null, "raman_active": false, "kinetic_energy": "O 65%, V 21%"}, {"frequency_cm-1": 153, "symmetry": "B2u (∥ b)", "relative_intensity": 0, "raman_active": false, "kinetic_energy": "O 82%"}, {"frequency_cm-1": 155, "symmetry": "B1u (∥ c)", "relative_intensity": 0, "raman_active": false, "kinetic_energy": "O 42%, V 40%, Mg 17%"}, {"frequency_cm-1": 158, "symmetry": "B2g", "relative_intensity": null, "raman_active": true, "kinetic_energy": "V 50%, O 47%"}, {"frequency_cm-1": 167, "symmetry": "B3u (∥ a)", "relative_intensity": 1, "raman_active": false, "kinetic_energy": "O 76%, V 18%"}, {"frequency_cm-1": 169, "symmetry": "Au", "relative_intensity": null, "raman_active": false, "kinetic_energy": "O 71%, V 24%"}, {"frequency_cm-1": 170, "symmetry": "B3g", "relative_intensity": null, "raman_active": true, "kinetic_energy": "O 82%"}, {"frequency_cm-1": 170, "symmetry": "B3u (∥ a)", "relative_intensity": 0, "raman_active": false, "kinetic_energy": "O 63%, V 32%"}, {"frequency_cm-1": 172, "symmetry": "Ag", "relative_intensity": null, "raman_active": true, "kinetic_energy": "O 80%, V 19%"}, {"frequency_cm-1": 177, "symmetry": "B2g", "relative_intensity": null, "raman_active": true, "kinetic_energy": "O 50%, V 38%"}, {"frequency_cm-1": 181, "symmetry": "B1u (∥ c)", "relative_intensity": 1, "raman_active": false, "kinetic_energy": "O 67%, V 26%"}, {"frequency_cm-1": 189, "symmetry": "B1g", "relative_intensity": null, "raman_active": true, "kinetic_energy": "O 80%, V 15%"}, {"frequency_cm-1": 192, "symmetry": "B2u (∥ b)", "relative_intensity": 0, "raman_active": false, "kinetic_energy": "O 90%"}, {"frequency_cm-1": 200, "symmetry": "Au", "relative_intensity": null, "raman_active": false, "kinetic_energy": "O 43%, V 40%, Mg 17%"}, {"frequency_cm-1": 202, "symmetry": "B3u (∥ a)", "relative_intensity": 0, "raman_active": false, "kinetic_energy": "O 54%, V 41%"}, {"frequency_cm-1": 205, "symmetry": "B1g", "relative_intensity": null, "raman_active": true, "kinetic_energy": "O 58%, V 39%"}, {"frequency_cm-1": 207, "symmetry": "B3g", "relative_intensity": null, "raman_active": true, "kinetic_energy": "O 81%, V 19%"}, {"frequency_cm-1": 213, "symmetry": "B1u (∥ c)", "relative_intensity": 4, "raman_active": false, "kinetic_energy": "O 83%"}, {"frequency_cm-1": 218, "symmetry": "Ag", "relative_intensity": null, "raman_active": true, "kinetic_energy": "O 77%"}, {"frequency_cm-1": 226, "symmetry": "B2g", "relative_intensity": null, "raman_active": true, "kinetic_energy": "V 49%, O 28%, Mg 23%"}, {"frequency_cm-1": 228, "symmetry": "B2u (∥ b)", "relative_intensity": 2, "raman_active": false, "kinetic_energy": "O 76%"}, {"frequency_cm-1": 233, "symmetry": "Ag", "relative_intensity": null, "raman_active": true, "kinetic_energy": "O 57%, V 42%"}, {"frequency_cm-1": 236, "symmetry": "B3u (∥ a)", "relative_intensity": 5, "raman_active": false, "kinetic_energy": "O 56%, V 37%"}, {"frequency_cm-1": 240, "symmetry": "B2g", "relative_intensity": null, "raman_active": true, "kinetic_energy": "O 68%, V 30%"}, {"frequency_cm-1": 241, "symmetry": "B1g", "relative_intensity": null, "raman_active": true, "kinetic_energy": "O 55%, V 27%, Mg 18%"}, {"frequency_cm-1": 244, "symmetry": "Ag", "relative_intensity": null, "raman_active": true, "kinetic_energy": "V 47%, O 31%, Mg 22%"}, {"frequency_cm-1": 247, "symmetry": "B3g", "relative_intensity": null, "raman_active": true, "kinetic_energy": "O 67%, Mg 22%"}, {"frequency_cm-1": 247, "symmetry": "Au", "relative_intensity": null, "raman_active": false, "kinetic_energy": "O 76%, V 24%"}, {"frequency_cm-1": 248, "symmetry": "B1u (∥ c)", "relative_intensity": 0, "raman_active": false, "kinetic_energy": "O 50%, V 48%"}, {"frequency_cm-1": 272, "symmetry": "B1u (∥ c)", "relative_intensity": 0, "raman_active": false, "kinetic_energy": "V 53%, O 33%"}, {"frequency_cm-1": 273, "symmetry": "B2g", "relative_intensity": null, "raman_active": true, "kinetic_energy": "O 83%"}, {"frequency_cm-1": 279, "symmetry": "B3u (∥ a)", "relative_intensity": 2, "raman_active": false, "kinetic_energy": "V 58%, O 39%"}, {"frequency_cm-1": 296, "symmetry": "B2u (∥ b)", "relative_intensity": 8, "raman_active": false, "kinetic_energy": "O 63%, Mg 25%"}, {"frequency_cm-1": 299, "symmetry": "B3g", "relative_intensity": null, "raman_active": true, "kinetic_energy": "O 91%"}, {"frequency_cm-1": 299, "symmetry": "B3u (∥ a)", "relative_intensity": 0, "raman_active": false, "kinetic_energy": "O 73%, V 23%"}, {"frequency_cm-1": 299, "symmetry": "Au", "relative_intensity": null, "raman_active": false, "kinetic_energy": "V 45%, O 42%"}, {"frequency_cm-1": 303, "symmetry": "B1g", "relative_intensity": null, "raman_active": true, "kinetic_energy": "V 47%, O 41%"}, {"frequency_cm-1": 308, "symmetry": "B2g", "relative_intensity": null, "raman_active": true, "kinetic_energy": "O 59%, V 21%, Mg 20%"}, {"frequency_cm-1": 315, "symmetry": "B1u (∥ c)", "relative_intensity": 0, "raman_active": false, "kinetic_energy": "O 51%, V 33%, Mg 16%"}, {"frequency_cm-1": 322, "symmetry": "Au", "relative_intensity": null, "raman_active": false, "kinetic_energy": "O 90%"}, {"frequency_cm-1": 322, "symmetry": "Ag", "relative_intensity": null, "raman_active": true, "kinetic_energy": "V 72%, O 21%"}, {"frequency_cm-1": 326, "symmetry": "B1g", "relative_intensity": null, "raman_active": true, "kinetic_energy": "V 52%, O 48%"}, {"frequency_cm-1": 328, "symmetry": "Au", "relative_intensity": null, "raman_active": false, "kinetic_energy": "V 60%, O 30%"}, {"frequency_cm-1": 331, "symmetry": "B2g", "relative_intensity": null, "raman_active": true, "kinetic_energy": "O 44%, V 44%"}, {"frequency_cm-1": 335, "symmetry": "B1g", "relative_intensity": null, "raman_active": true, "kinetic_energy": "O 63%, V 22%, Mg 16%"}, {"frequency_cm-1": 337, "symmetry": "B1u (∥ c)", "relative_intensity": 0, "raman_active": false, "kinetic_energy": "O 62%, V 36%"}, {"frequency_cm-1": 341, "symmetry": "B3u (∥ a)", "relative_intensity": 8, "raman_active": false, "kinetic_energy": "Mg 62%, O 30%"}, {"frequency_cm-1": 345, "symmetry": "B2u (∥ b)", "relative_intensity": 0, "raman_active": false, "kinetic_energy": "O 58%, Mg 29%"}, {"frequency_cm-1": 350, "symmetry": "B3g", "relative_intensity": null, "raman_active": true, "kinetic_energy": "O 49%, Mg 41%"}, {"frequency_cm-1": 353, "symmetry": "Ag", "relative_intensity": null, "raman_active": true, "kinetic_energy": "Mg 36%, O 34%, V 29%"}, {"frequency_cm-1": 359, "symmetry": "B3u (∥ a)", "relative_intensity": 1, "raman_active": false, "kinetic_energy": "O 48%, V 46%"}, {"frequency_cm-1": 360, "symmetry": "Au", "relative_intensity": null, "raman_active": false, "kinetic_energy": "O 58%, Mg 28%"}, {"frequency_cm-1": 366, "symmetry": "B1u (∥ c)", "relative_intensity": 1, "raman_active": false, "kinetic_energy": "Mg 52%, O 24%, V 24%"}, {"frequency_cm-1": 369, "symmetry": "B2g", "relative_intensity": null, "raman_active": true, "kinetic_energy": "O 43%, Mg 33%, V 25%"}, {"frequency_cm-1": 377, "symmetry": "Ag", "relative_intensity": null, "raman_active": true, "kinetic_energy": "O 59%, V 26%, Mg 16%"}, {"frequency_cm-1": 377, "symmetry": "B1g", "relative_intensity": null, "raman_active": true, "kinetic_energy": "O 64%, Mg 28%"}, {"frequency_cm-1": 382, "symmetry": "B3g", "relative_intensity": null, "raman_active": true, "kinetic_energy": "V 54%, O 44%"}, {"frequency_cm-1": 398, "symmetry": "B2u (∥ b)", "relative_intensity": 12, "raman_active": false, "kinetic_energy": "V 49%, O 43%"}, {"frequency_cm-1": 412, "symmetry": "Au", "relative_intensity": null, "raman_active": false, "kinetic_energy": "O 69%, V 26%"}, {"frequency_cm-1": 417, "symmetry": "B1u (∥ c)", "relative_intensity": 1, "raman_active": false, "kinetic_energy": "O 53%, V 44%"}, {"frequency_cm-1": 420, "symmetry": "B1g", "relative_intensity": null, "raman_active": true, "kinetic_energy": "O 79%, V 19%"}, {"frequency_cm-1": 421, "symmetry": "Ag", "relative_intensity": null, "raman_active": true, "kinetic_energy": "O 67%, V 30%"}, {"frequency_cm-1": 426, "symmetry": "B2u (∥ b)", "relative_intensity": 0, "raman_active": false, "kinetic_energy": "O 53%, V 47%"}, {"frequency_cm-1": 433, "symmetry": "B3g", "relative_intensity": null, "raman_active": true, "kinetic_energy": "O 86%"}, {"frequency_cm-1": 439, "symmetry": "Au", "relative_intensity": null, "raman_active": false, "kinetic_energy": "O 71%, V 27%"}, {"frequency_cm-1": 440, "symmetry": "B2u (∥ b)", "relative_intensity": 0, "raman_active": false, "kinetic_energy": "O 74%, V 26%"}, {"frequency_cm-1": 442, "symmetry": "B3g", "relative_intensity": null, "raman_active": true, "kinetic_energy": "V 52%, O 48%"}, {"frequency_cm-1": 449, "symmetry": "B1g", "relative_intensity": null, "raman_active": true, "kinetic_energy": "O 71%, V 28%"}, {"frequency_cm-1": 450, "symmetry": "Ag", "relative_intensity": null, "raman_active": true, "kinetic_energy": "O 82%, V 17%"}, {"frequency_cm-1": 455, "symmetry": "B2g", "relative_intensity": null, "raman_active": true, "kinetic_energy": "O 82%, V 18%"}, {"frequency_cm-1": 455, "symmetry": "B3u (∥ a)", "relative_intensity": 0, "raman_active": false, "kinetic_energy": "O 78%, V 20%"}, {"frequency_cm-1": 463, "symmetry": "B1u (∥ c)", "relative_intensity": 0, "raman_active": false, "kinetic_energy": "O 83%"}, {"frequency_cm-1": 495, "symmetry": "Ag", "relative_intensity": null, "raman_active": true, "kinetic_energy": "O 86%"}, {"frequency_cm-1": 497, "symmetry": "B1u (∥ c)", "relative_intensity": 13, "raman_active": false, "kinetic_energy": "O 84%"}, {"frequency_cm-1": 503, "symmetry": "B2u (∥ b)", "relative_intensity": 25, "raman_active": false, "kinetic_energy": "O 61%, V 39%"}, {"frequency_cm-1": 506, "symmetry": "B3g", "relative_intensity": null, "raman_active": true, "kinetic_energy": "O 56%, V 39%"}, {"frequency_cm-1": 512, "symmetry": "B2g", "relative_intensity": null, "raman_active": true, "kinetic_energy": "O 81%, V 18%"}, {"frequency_cm-1": 519, "symmetry": "B3u (∥ a)", "relative_intensity": 6, "raman_active": false, "kinetic_energy": "O 68%, V 32%"}, {"frequency_cm-1": 519, "symmetry": "Au", "relative_intensity": null, "raman_active": false, "kinetic_energy": "O 75%, V 25%", "motion": "stretches V–O"}, {"frequency_cm-1": 520, "symmetry": "B1g", "relative_intensity": null, "raman_active": true, "kinetic_energy": "O 75%, V 25%", "motion": "stretches V–O"}, {"frequency_cm-1": 523, "symmetry": "B3u (∥ a)", "relative_intensity": 7, "raman_active": false, "kinetic_energy": "O 52%, V 47%"}, {"frequency_cm-1": 527, "symmetry": "B2g", "relative_intensity": null, "raman_active": true, "kinetic_energy": "V 58%, O 41%"}, {"frequency_cm-1": 537, "symmetry": "B3g", "relative_intensity": null, "raman_active": true, "kinetic_energy": "O 58%, V 42%"}, {"frequency_cm-1": 540, "symmetry": "B2u (∥ b)", "relative_intensity": 61, "raman_active": false, "kinetic_energy": "O 57%, V 42%"}, {"frequency_cm-1": 543, "symmetry": "Au", "relative_intensity": null, "raman_active": false, "kinetic_energy": "O 90%"}, {"frequency_cm-1": 549, "symmetry": "B1g", "relative_intensity": null, "raman_active": true, "kinetic_energy": "O 89%"}, {"frequency_cm-1": 554, "symmetry": "B2u (∥ b)", "relative_intensity": 4, "raman_active": false, "kinetic_energy": "O 88%", "motion": "stretches V–O"}, {"frequency_cm-1": 555, "symmetry": "B3g", "relative_intensity": null, "raman_active": true, "kinetic_energy": "O 89%", "motion": "stretches V–O"}, {"frequency_cm-1": 557, "symmetry": "B1u (∥ c)", "relative_intensity": 100, "raman_active": false, "kinetic_energy": "O 74%, V 26%", "motion": "stretches V–O"}, {"frequency_cm-1": 558, "symmetry": "Ag", "relative_intensity": null, "raman_active": true, "kinetic_energy": "O 74%, V 26%", "motion": "stretches V–O"}, {"frequency_cm-1": 587, "symmetry": "Ag", "relative_intensity": null, "raman_active": true, "kinetic_energy": "O 94%"}, {"frequency_cm-1": 591, "symmetry": "B1u (∥ c)", "relative_intensity": 0, "raman_active": false, "kinetic_energy": "O 95%"}, {"frequency_cm-1": 612, "symmetry": "B3u (∥ a)", "relative_intensity": 0, "raman_active": false, "kinetic_energy": "O 91%"}, {"frequency_cm-1": 613, "symmetry": "B2g", "relative_intensity": null, "raman_active": true, "kinetic_energy": "O 91%"}, {"frequency_cm-1": 658, "symmetry": "B2g", "relative_intensity": null, "raman_active": true, "kinetic_energy": "O 83%, V 16%"}, {"frequency_cm-1": 660, "symmetry": "Au", "relative_intensity": null, "raman_active": false, "kinetic_energy": "O 85%", "motion": "stretches V–O"}, {"frequency_cm-1": 662, "symmetry": "B3u (∥ a)", "relative_intensity": 0, "raman_active": false, "kinetic_energy": "O 88%"}, {"frequency_cm-1": 664, "symmetry": "B2u (∥ b)", "relative_intensity": 10, "raman_active": false, "kinetic_energy": "O 92%", "motion": "stretches V–O"}, {"frequency_cm-1": 667, "symmetry": "B3g", "relative_intensity": null, "raman_active": true, "kinetic_energy": "O 91%", "motion": "stretches V–O"}, {"frequency_cm-1": 694, "symmetry": "B2g", "relative_intensity": null, "raman_active": true, "kinetic_energy": "O 84%, V 15%", "motion": "stretches V–O"}, {"frequency_cm-1": 699, "symmetry": "B1u (∥ c)", "relative_intensity": 1, "raman_active": false, "kinetic_energy": "O 92%", "motion": "stretches V–O"}, {"frequency_cm-1": 710, "symmetry": "Ag", "relative_intensity": null, "raman_active": true, "kinetic_energy": "O 95%", "motion": "stretches V–O"}, {"frequency_cm-1": 719, "symmetry": "B3u (∥ a)", "relative_intensity": 3, "raman_active": false, "kinetic_energy": "O 84%, V 16%", "motion": "stretches V–O"}, {"frequency_cm-1": 720, "symmetry": "B1g", "relative_intensity": null, "raman_active": true, "kinetic_energy": "O 79%, V 17%", "motion": "stretches V–O"}, {"frequency_cm-1": 939, "symmetry": "Ag", "relative_intensity": null, "raman_active": true, "kinetic_energy": "O 77%, V 23%", "motion": "stretches V–O"}, {"frequency_cm-1": 950, "symmetry": "B3u (∥ a)", "relative_intensity": 8, "raman_active": false, "kinetic_energy": "O 76%, V 24%", "motion": "stretches V–O"}, {"frequency_cm-1": 954, "symmetry": "B1u (∥ c)", "relative_intensity": 0, "raman_active": false, "kinetic_energy": "O 76%, V 24%", "motion": "stretches V–O"}, {"frequency_cm-1": 963, "symmetry": "B2u (∥ b)", "relative_intensity": 19, "raman_active": false, "kinetic_energy": "O 77%, V 23%", "motion": "stretches V–O"}, {"frequency_cm-1": 964, "symmetry": "B2g", "relative_intensity": null, "raman_active": true, "kinetic_energy": "O 76%, V 24%", "motion": "stretches V–O"}, {"frequency_cm-1": 982, "symmetry": "B3g", "relative_intensity": null, "raman_active": true, "kinetic_energy": "O 75%, V 25%", "motion": "stretches V–O"}, {"frequency_cm-1": 986, "symmetry": "B1g", "relative_intensity": null, "raman_active": true, "kinetic_energy": "O 76%, V 23%", "motion": "stretches V–O"}, {"frequency_cm-1": 1003, "symmetry": "B3u (∥ a)", "relative_intensity": 62, "raman_active": false, "kinetic_energy": "O 76%, V 24%", "motion": "stretches V–O"}, {"frequency_cm-1": 1008, "symmetry": "Au", "relative_intensity": null, "raman_active": false, "kinetic_energy": "O 77%, V 23%", "motion": "stretches V–O"}, {"frequency_cm-1": 1016, "symmetry": "Ag", "relative_intensity": null, "raman_active": true, "kinetic_energy": "O 75%, V 25%", "motion": "stretches V–O"}, {"frequency_cm-1": 1032, "symmetry": "B2g", "relative_intensity": null, "raman_active": true, "kinetic_energy": "O 73%, V 27%", "motion": "stretches V–O"}, {"frequency_cm-1": 1070, "symmetry": "B1u (∥ c)", "relative_intensity": 0, "raman_active": false, "kinetic_energy": "O 76%, V 24%", "motion": "stretches V–O"}]}, "ground_state": {"method": "r²SCAN+U", "program": "dft", "energy_above_hull_meV_per_atom": 30, "magnetic_order": "antiferromagnetic", "kind_of_order_is_decided_in_this_method": false}, "notes_on_the_results": {"notes": ["The Born charges, as means over directions and each element's atoms, are 2.62 for Mg, 3.31 for V and −1.79 for O. A line's dipole needn't follow from the mean Born charges, since their principal values run from 2.70 to 4.24 for V and from −2.98 to −0.79 for O.", "The remaining notes are on the crystal's structure and ground state.", "The magnetic order is undecided, since the lowest states are too close to rank with confidence."]}, "run_times": {"this_property": ["r²SCAN+U finite-difference Γ-point phonons with their ground state (44 atoms, 45 k-points, spin-polarised): 70 min on 16 vCPUs (AMD EPYC).", "r²SCAN+U single point with Berry-phase polarisation, 67 runs (44 atoms, 54 k-points, spin-polarised): 43 s to 3.5 min each on 16 vCPUs, summing to 1.7 h.", "HSE06 single point (44 atoms, 8 k-points, spin-polarised): 12 min on 16 vCPUs (Intel Xeon).", "HSE06 DFPT permittivity and Born charges with their ground state (44 atoms, 8 k-points, further k-points of its own for the field's response, spin-polarised): 16 min on 32 vCPUs (Intel Xeon).", "Together these used 58 vCPU-hours."]}}